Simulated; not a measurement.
{"material": "amorphous SiO₂/largely crystalline HfO₂ with an oxide layer of 75% P and 25% Ta", "family": "dipole layers between amorphous silica and largely crystalline hafnia", "design": {"dopant": "Ta", "codopant": "P", "share": 75}, "added_cations_1e14_per_cm2": {"P": 5.44, "Ta": 1.81}, "method": "Learned potentials made this structure. NEP89 quenched the two films, and PET-MAD relaxed them, and then, with every mass set to 25 u, melted the middle of the stack at 5000 K, held it at 3200 K for 4.5 ps, cooled it to 1400 K in 9 ps and then to 100 K, and relaxed it. r²SCAN at 500 eV (PAW, Γ point, dipole correction) then relaxed it for up to 12 steps, towards 0.12 eV/Å. Atoms tagged 0 stayed where the potentials put them, and those tagged 2 moved as one body. The undoped stacks' and crystalline oxides' values were calculated beforehand in the DFT code, with the same PAW files. A threshold shift is the vacuum step of a blank, which is the same stack with a layer of HfO₂, less this stack's. In trials with P alone, no chain of bonds joined the silica to the hafnia in 3 of 16 cells. The shift of such a cell is that of two separate faces with the oxide between them, and not of a bonded gate stack.", "check_against_measurements": "This method missed its check: for six elements, differences between mean shifts were 0.32 V off, where 0.25 was allowed and predicting no change gives 0.44. That supports a large change's direction, and not its size. The other quantities are unchecked.", "limits": "There is no silicon channel, gate metal or fixed charge, and the layer was put at the interface by hand. The potentials have no explicit long-range electrostatics. PET-MAD's energies favour large dipoles more than r²SCAN's do, so it probably exaggerates differences between layers. The slab's free faces can set its gap. The melt's height is fixed by an assumed volume for each oxide, which the added thickness mostly repeats.", "note": "This is one small glass. Its step scatters from glass to glass by 0.6 to 1.2 V, depending on the layer, so only the mean of many is a prediction. A state's shares are as the DFT code divides it among the atoms, and another division would give other shares.", "zero_of_the_shifts": "The blank only adds HfO₂ to HfO₂, which should shift nothing, yet its vacuum step lies 0.26 ± 0.05 V from that of the stack with no layer, for an unknown cause. So the zero of these shifts is unsure by about that much, and those from the blank were mostly more negative than the measured ones.", "r2SCAN": {"vacuum_step_hafnia_less_silica_eV": -0.643, "slab_gap_eV": 4.379, "highest_filled_state_shares": {"Si": 0.0, "O": 0.96, "Hf": 0.04, "P": 0.0, "Ta": 0.0}, "lowest_empty_state_shares": {"Si": 0.09, "O": 0.45, "Hf": 0.03, "P": 0.02, "Ta": 0.41}, "threshold_shift_V": -1.274, "largest_force_left_eV_per_angstrom": 0.096, "dopants": {"P": {"effective_coordination_number": 3.91, "oxygen_bond_angstrom": 1.532, "share_of_its_oxygens_on_Si": 0.09, "share_of_its_oxygens_on_Hf": 0.64}, "Ta": {"effective_coordination_number": 3.95, "oxygen_bond_angstrom": 1.869, "share_of_its_oxygens_on_Si": 0.11, "share_of_its_oxygens_on_Hf": 0.44}}, "Si_O_Si_bridges": 46, "oxygens_on_one_Si": 4, "O_O_bonds": 0}, "structure_from_the_learned_potentials": {"cell_angstrom": [10.5, 10.5, 30.0], "elements": "Si Si O O Si O Si O O O O O Si O O O Si O O O O Si O O Si O O O O O Si O O O O O O Si O O Si O O O Si O O O O O O Si O Si O O O Si O Si Si O Si Si Si Si Si O Si O Si O O O O Hf O Hf O O Hf O O Hf Hf Hf O Hf Hf O Hf O O O O O O O O Hf Hf O O O Hf Hf O Hf O O O O O Hf O O Hf Hf O O O Hf O O O O O Hf O O O Hf Hf O O O O Hf Hf Hf O O O O P P O O O O O O P Ta O O P O O O O O P O Ta O P O O O O O", "tags": "1110110010101001010011110011100110001110111001110010000001111010000001102221222211111211211112222121222122122211211222111121112111222122112121211111111111111111111111111111", "positions_angstrom": [[9.612, 7.818, 11.477], [9.773, 4.765, 11.46], [9.456, 7.66, 9.895], [8.092, 8.083, 7.672], [0.152, 2.653, 9.104], [8.206, 7.823, 12.322], [3.524, 4.917, 7.697], [3.116, 3.634, 6.753], [1.595, 9.744, 9.882], [4.098, 6.416, 5.205], [4.083, 3.349, 11.274], [0.769, 2.7, 5.776], [2.339, 9.796, 13.306], [2.774, 8.664, 6.175], [2.64, 6.227, 7.338], [7.644, 1.516, 9.672], [5.498, 5.743, 5.837], [10.475, 3.914, 10.212], [1.29, 6.825, 5.249], [4.812, 10.078, 5.769], [3.95, 8.597, 10.266], [4.296, 4.809, 10.568], [10.31, 6.378, 11.921], [3.551, 0.739, 10.615], [6.309, 0.128, 5.963], [5.06, 5.32, 7.344], [5.498, 8.199, 12.357], [4.047, 6.195, 11.389], [3.334, 4.718, 9.273], [6.863, 2.955, 7.407], [2.055, 2.389, 6.732], [5.167, 2.078, 9.146], [2.895, 8.43, 12.621], [10.346, 6.828, 7.59], [1.585, 2.335, 8.29], [8.13, 5.674, 8.684], [1.484, 0.278, 12.341], [7.285, 0.857, 11.126], [5.85, 1.454, 11.616], [6.619, 6.899, 5.781], [0.637, 0.0, 10.95], [0.019, 1.31, 10.139], [6.73, 7.174, 10.307], [3.594, 10.123, 8.204], [2.75, 7.057, 5.944], [8.211, 5.03, 11.109], [5.844, 4.775, 10.047], [7.142, 9.755, 10.928], [6.418, 1.572, 5.204], [9.166, 7.465, 5.349], [10.167, 9.333, 11.574], [3.431, 10.082, 6.598], [10.021, 4.987, 5.839], [7.791, 7.989, 6.064], [2.642, 0.963, 6.234], [6.151, 4.342, 5.23], [6.517, 0.387, 7.548], [4.065, 7.79, 11.669], [9.951, 10.041, 15.698], [3.194, 9.923, 9.727], [4.622, 1.946, 10.672], [9.66, 3.036, 7.759], [7.192, 5.632, 10.018], [9.029, 7.041, 8.511], [10.364, 6.546, 5.979], [6.956, 3.012, 5.773], [6.589, 1.735, 8.434], [8.534, 3.008, 5.377], [9.867, 3.431, 6.184], [9.742, 4.198, 12.958], [6.867, 8.265, 11.495], [7.341, 9.453, 5.511], [6.022, 7.361, 24.79], [8.414, 9.11, 22.783], [3.214, 0.36, 24.737], [9.796, 5.695, 14.337], [5.693, 2.111, 22.979], [9.831, 0.357, 23.268], [6.021, 0.361, 24.79], [3.164, 9.112, 22.78], [7.436, 5.638, 17.461], [6.697, 2.148, 18.965], [4.447, 3.877, 21.047], [3.238, 2.131, 20.641], [0.268, 4.32, 19.35], [7.165, 9.11, 24.367], [9.199, 8.593, 18.879], [3.271, 9.222, 20.641], [4.58, 7.361, 23.263], [10.196, 3.065, 17.966], [5.149, 8.67, 17.384], [1.897, 3.663, 20.353], [1.621, 9.345, 14.694], [5.693, 5.61, 22.978], [3.164, 2.112, 22.781], [0.772, 0.357, 24.793], [3.164, 5.614, 22.781], [0.444, 0.437, 18.555], [8.462, 3.862, 24.742], [8.274, 5.8, 20.722], [1.917, 5.608, 24.368], [6.021, 3.862, 24.792], [0.442, 9.109, 22.98], [1.822, 0.567, 20.646], [7.167, 5.61, 24.368], [1.917, 2.108, 24.368], [2.846, 3.481, 16.888], [7.166, 2.11, 24.368], [0.772, 3.859, 24.796], [3.212, 3.86, 24.736], [6.635, 7.39, 17.465], [4.013, 9.04, 18.887], [8.414, 2.112, 22.784], [0.245, 7.443, 18.676], [9.907, 10.48, 20.89], [3.214, 7.361, 24.739], [9.829, 7.358, 23.268], [4.581, 3.862, 23.264], [1.314, 6.193, 20.007], [9.631, 4.172, 20.959], [8.583, 5.516, 15.803], [3.052, 5.536, 20.677], [0.442, 5.609, 22.981], [0.945, 4.853, 14.994], [7.009, 4.894, 19.42], [3.88, 5.247, 18.806], [0.441, 2.109, 22.983], [9.93, 1.393, 16.934], [5.85, 4.489, 17.139], [9.622, 7.326, 21.161], [0.773, 7.358, 24.793], [1.918, 9.107, 24.367], [9.83, 3.858, 23.269], [4.683, 9.574, 15.571], [8.463, 7.361, 24.743], [8.463, 0.359, 24.741], [4.039, 2.244, 18.921], [8.265, 8.888, 20.601], [4.581, 0.362, 23.265], [5.408, 3.694, 18.924], [5.692, 9.111, 22.977], [4.31, 0.36, 21.164], [8.414, 5.613, 22.783], [1.392, 1.548, 16.087], [4.569, 0.412, 14.924], [7.004, 0.698, 18.614], [3.628, 0.278, 13.705], [5.915, 1.003, 14.532], [8.245, 1.268, 12.369], [0.765, 8.235, 16.821], [3.926, 7.34, 21.103], [8.349, 0.716, 17.893], [0.329, 8.837, 15.483], [3.115, 5.56, 17.042], [1.386, 5.77, 17.585], [2.166, 4.861, 12.751], [0.608, 10.407, 19.941], [7.049, 7.381, 20.687], [3.327, 5.323, 15.035], [3.895, 1.464, 15.89], [1.234, 8.94, 19.871], [2.573, 3.013, 14.438], [2.264, 4.602, 14.181], [10.247, 7.714, 14.585], [7.528, 2.051, 14.01], [7.075, 10.373, 19.903], [2.599, 2.395, 15.888], [6.981, 3.661, 13.741], [6.005, 0.044, 17.66], [3.783, 7.243, 16.835], [8.771, 2.113, 15.377], [9.339, 5.864, 18.776]]}, "structure_after_r2SCAN": {"cell_angstrom": [10.5, 10.5, 30.0], "elements": "Si Si O O Si O Si O O O O O Si O O O Si O O O O Si O O Si O O O O O Si O O O O O O Si O O Si O O O Si O O O O O O Si O Si O O O Si O Si Si O Si Si Si Si Si O Si O Si O O O O Hf O Hf O O Hf O O Hf Hf Hf O Hf Hf O Hf O O O O O O O O Hf Hf O O O Hf Hf O Hf O O O O O Hf O O Hf Hf O O O Hf O O O O O Hf O O O Hf Hf O O O O Hf Hf Hf O O O O P P O O O O O O P Ta O O P O O O O O P O Ta O P O O O O O", "tags": "1110110010101001010011110011100110001110111001110010000001111010000001102221222211111211211112222121222122122211211222111121112111222122112121211111111111111111111111111111", "positions_angstrom": [[9.648, 7.787, 11.481], [9.776, 4.696, 11.405], [9.477, 7.645, 9.895], [8.092, 8.083, 7.672], [0.156, 2.617, 9.09], [8.236, 7.832, 12.302], [3.524, 4.917, 7.697], [3.116, 3.634, 6.753], [1.644, 9.692, 9.893], [4.098, 6.416, 5.205], [4.119, 3.275, 11.257], [0.769, 2.7, 5.776], [2.495, 9.731, 13.213], [2.774, 8.664, 6.175], [2.64, 6.227, 7.338], [7.69, 1.517, 9.619], [5.498, 5.743, 5.837], [10.489, 3.89, 10.154], [1.29, 6.825, 5.249], [4.812, 10.078, 5.769], [4.012, 8.492, 10.155], [4.321, 4.735, 10.555], [10.302, 6.303, 11.89], [3.645, 0.627, 10.639], [6.309, 0.128, 5.963], [5.06, 5.32, 7.344], [5.527, 8.195, 12.297], [4.117, 6.123, 11.378], [3.342, 4.689, 9.269], [6.863, 2.955, 7.407], [2.055, 2.389, 6.732], [5.167, 2.043, 9.138], [2.916, 8.353, 12.47], [10.346, 6.828, 7.59], [1.585, 2.335, 8.29], [8.13, 5.674, 8.684], [1.572, 0.236, 12.333], [7.362, 0.817, 11.06], [5.942, 1.421, 11.573], [6.619, 6.899, 5.781], [0.695, -0.034, 10.958], [0.07, 1.268, 10.132], [6.749, 7.123, 10.307], [3.594, 10.123, 8.204], [2.75, 7.057, 5.944], [8.21, 4.953, 11.092], [5.864, 4.706, 10.014], [7.182, 9.72, 10.835], [6.418, 1.572, 5.204], [9.166, 7.465, 5.349], [10.239, 9.286, 11.583], [3.431, 10.082, 6.598], [10.021, 4.987, 5.839], [7.791, 7.989, 6.064], [2.642, 0.963, 6.234], [6.151, 4.342, 5.23], [6.517, 0.387, 7.548], [4.127, 7.722, 11.584], [10.184, 9.856, 15.542], [3.24, 9.848, 9.72], [4.672, 1.872, 10.676], [9.66, 3.036, 7.759], [7.197, 5.584, 10.011], [9.029, 7.041, 8.511], [10.364, 6.546, 5.979], [6.956, 3.012, 5.773], [6.589, 1.735, 8.434], [8.534, 3.008, 5.377], [9.867, 3.431, 6.184], [9.827, 4.055, 12.864], [6.908, 8.25, 11.456], [7.341, 9.453, 5.511], [6.41, 7.115, 24.558], [8.803, 8.864, 22.551], [3.603, 0.114, 24.505], [10.124, 5.546, 14.212], [6.082, 1.864, 22.747], [10.22, 0.11, 23.036], [6.41, 0.115, 24.558], [3.553, 8.865, 22.548], [7.762, 5.453, 17.289], [7.038, 1.932, 18.746], [4.83, 3.633, 20.804], [3.624, 1.883, 20.411], [0.637, 4.074, 19.193], [7.554, 8.864, 24.135], [9.527, 8.37, 18.663], [3.642, 8.982, 20.416], [4.968, 7.114, 23.031], [10.594, 2.856, 17.768], [5.52, 8.488, 17.154], [2.268, 3.412, 20.168], [1.904, 9.256, 14.638], [6.082, 5.364, 22.746], [3.552, 1.865, 22.549], [1.161, 0.111, 24.561], [3.552, 5.367, 22.549], [0.826, 0.2, 18.316], [8.851, 3.615, 24.51], [8.624, 5.562, 20.51], [2.306, 5.361, 24.136], [6.41, 3.615, 24.56], [0.831, 8.863, 22.748], [2.196, 0.337, 20.404], [7.555, 5.363, 24.136], [2.306, 1.862, 24.136], [3.177, 3.313, 16.657], [7.555, 1.863, 24.136], [1.16, 3.612, 24.564], [3.601, 3.614, 24.504], [7.002, 7.215, 17.277], [4.416, 8.811, 18.677], [8.802, 1.865, 22.552], [0.566, 7.205, 18.522], [10.283, 10.245, 20.65], [3.602, 7.114, 24.507], [10.218, 7.112, 23.036], [4.969, 3.615, 23.032], [1.672, 5.921, 19.795], [9.981, 3.917, 20.76], [8.906, 5.368, 15.638], [3.425, 5.293, 20.456], [0.83, 5.362, 22.749], [1.177, 4.545, 14.893], [7.337, 4.675, 19.216], [4.213, 5.026, 18.583], [0.83, 1.862, 22.751], [10.275, 1.207, 16.748], [6.175, 4.317, 16.918], [9.998, 7.088, 20.898], [1.162, 7.112, 24.561], [2.307, 8.861, 24.135], [10.218, 3.612, 23.037], [4.919, 9.384, 15.372], [8.852, 7.114, 24.511], [8.852, 0.113, 24.509], [4.38, 2.02, 18.673], [8.607, 8.669, 20.386], [4.97, 0.116, 23.033], [5.746, 3.477, 18.691], [6.081, 8.865, 22.745], [4.685, 0.112, 20.929], [8.802, 5.366, 22.551], [1.717, 1.38, 15.842], [4.846, 0.22, 14.72], [7.364, 0.486, 18.404], [3.87, 0.127, 13.518], [6.212, 0.745, 14.32], [8.399, 1.193, 12.236], [1.05, 8.068, 16.677], [4.291, 7.096, 20.866], [8.736, 0.512, 17.748], [0.606, 8.683, 15.361], [3.485, 5.388, 16.807], [1.775, 5.661, 17.34], [2.204, 4.73, 12.598], [0.984, 10.173, 19.704], [7.414, 7.149, 20.491], [3.542, 5.19, 14.768], [4.225, 1.315, 15.668], [1.607, 8.705, 19.645], [2.891, 2.852, 14.202], [2.458, 4.417, 14.004], [10.571, 7.574, 14.418], [7.773, 1.929, 13.935], [7.395, 10.139, 19.682], [2.923, 2.231, 15.658], [7.11, 3.507, 13.758], [6.402, -0.151, 17.397], [4.2, 7.043, 16.585], [9.053, 1.964, 15.266], [9.684, 5.61, 18.578]]}, "run_times": ["melt and quench of 2 cells with the learned potential PET-MAD, 64 runs (172 atoms): 2,113 to 5,304 s each on 4 vCPUs (AMD EPYC, Intel Xeon).", "r²SCAN relaxation, 128 runs (172 atoms): 117 to 1,075 s each on 16 vCPUs (AMD EPYC, Intel Xeon).", "HSE06 single point, 4 runs (172 atoms): 440 to 732 s each on 16 vCPUs (AMD EPYC, Intel Xeon)."]}